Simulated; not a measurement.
{"formula": "CaYbH2Cl2", "space_group": "P4mm", "property": "electric field gradients and quadrupole couplings", "method": {"name": "r²SCAN", "program": "dft", "known_error": "In our tests on 74 crystals, 83 quadrupole couplings of various elements lay typically 10% from the measured ones, and within 25% four times in five, though small ones can be far off."}, "notes": ["The gradients are for atoms at rest. Vzz is the tensor's principal value of largest size. A coupling is the size of eQVzz/h, for the isotope's tabulated quadrupole moment Q (Stone, IAEA, INDC(NDS)-0833, 2021). A site's number counts its element's sites in the structure's order.", "Spin–orbit coupling is left out, which can move the gradients at and beside Yb. In our tests it moved some heavy elements' by next to nothing, and Bi's in Bi₂Se₃ by over half.", "Our tests had no ²H.", "The remaining notes are on the crystal's structure and ground state.", "r²SCAN binds trivalent Yb too weakly, by about 0.6 eV for each Yb atom beyond its usual error, and divalent YbCl₂ by 0.4, in our tests against measurement.", "r²SCAN puts ytterbium's filled 4f states too high, so the real gap may be much wider than r²SCAN's.", "The ground state's two gaps alone don't show whether spin–orbit coupling has inverted the bands.", "With spin–orbit coupling a gap in r²SCAN is usually too narrow, unless the bands are inverted, so it needn't be nearer the real one than the gap without."], "structure": {"cell": {"a": 3.781, "c": 6.89}, "sites": [["Ca", "1a", 0, 0, 0], ["Yb", "1b", 0.5, 0.5, 0.3836], ["H", "2c", 0.5, 0, 0.1946], ["Cl", "1a", 0, 0, 0.5381], ["Cl", "1b", 0.5, 0.5, 0.8422]], "relaxed_in": "r²SCAN", "starting_structure": "a calculated one from the Open Quantum Materials Database"}, "values": {"sites": {"Ca": {"Vzz_1e21_V_per_m2": 0.74, "asymmetry": 0.0, "isotope": "43Ca", "quadrupole_coupling_size_MHz": 0.733, "highest_NQR_line_MHz": 0.157}, "Yb": {"Vzz_1e21_V_per_m2": null}, "H": {"Vzz_1e21_V_per_m2": -0.054, "asymmetry": 0.16, "isotope": "2H", "quadrupole_coupling_size_MHz": 0.0037, "highest_NQR_line_MHz": 0.0029}, "Cl1": {"Vzz_1e21_V_per_m2": -2.15, "asymmetry": 0.0, "Vzz_axis": "along c (towards a neighbouring Ca)", "isotope": "35Cl", "quadrupole_coupling_size_MHz": 4.25, "highest_NQR_line_MHz": 2.13}, "Cl2": {"Vzz_1e21_V_per_m2": -1.22, "asymmetry": 0.0, "Vzz_axis": "along c (towards a neighbouring Yb)", "isotope": "35Cl", "quadrupole_coupling_size_MHz": 2.41, "highest_NQR_line_MHz": 1.21}}}, "ground_state": {"method": "r²SCAN", "program": "dft", "energy_above_hull_meV_per_atom": 4, "magnetic_order": "none"}, "notes_on_the_results": {"notes": ["In 10²¹ V/m², Vzz comes out as +5.67 (asymmetry 0.00) at Yb. That isn't given as a value, since the f shell may be partly filled, and this calculation can't be relied on for which of its orbitals are filled.", "By Löwdin's projections, Cl1's p orbital along the axis of Vzz holds 1.82 electrons, and the two across it 1.78 each on average; Cl2's p orbital along the axis of Vzz holds 1.83 electrons, and the two across it 1.82 each on average. These counts move charge from anions to cations, so they compare only between sites with like neighbours, and to about 0.03 electron. In our tests an imbalance of under 0.2 electron followed the gradient poorly."]}, "run_times": {"this_property": ["r²SCAN single point with electric field gradients (6 atoms, 384 k-points): 19 s on 4 vCPUs (Intel Xeon).", "r²SCAN single point (6 atoms, 384 k-points): 12 s on 4 vCPUs (Intel Xeon).", "Together these used 2.1 vCPU-minutes."]}}